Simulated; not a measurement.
{"formula": "NaMgIn2Cl5", "space_group": "Cmc2_1", "property": "relaxed structure and formation energy", "method": {"name": "r²SCAN+rVV10", "program": "dft"}, "notes": ["The hull is built from a list of measured and predicted phases of these elements, in the same method. Most of those were relaxed by a learned potential and then loosely by DFT, which in a few left the potential's cell as it was.", "A label such as In1 counts that element's sites, in the structure's order.", "The formation energy is relative to bcc Na, hcp Mg, fcc In and Cl₂ molecules.", "Our list of phases has no other structure of this formula, so none was compared.", "The gap of a halide in r²SCAN+rVV10 is typically 25 to 35% too narrow, by our tests."], "caution": "Some of these results are doubtful; see the notes after them.", "values": {"formation_energy_eV_per_atom": -1.609, "energy_above_hull_meV_per_atom": 62, "cohesive_energy_eV_per_atom": 3.25, "band_gap_eV": 2.42, "gap_is_direct": true, "least_direct_gap_eV": 2.42, "density_g_per_cm3": 3.18, "volume_Å3_per_atom": 26.39, "magnetic_order": "none", "dimensions_of_bonding": 3, "is_polar": true, "nearest_neighbours_Å": {"Mg–Cl": 2.46, "Na–Cl": 2.65, "In–Cl": 2.84}, "neighbours": {"Na": "5 Cl at 2.65 to 2.77 Å", "Mg": "6 Cl (2 at 2.46, 1 at 2.50 and 3 at 2.57 Å) [MgCl₆ octahedron, angles 85 to 98°]", "In1": "7 Cl at 3.00 to 3.43 Å and 2 In at 3.71 Å", "In2": "3 Cl (2 at 2.84 and 1 at 2.85 Å) [InCl₃ trigonal pyramid]", "Cl1": "1 Na at 2.77 Å and 4 In (2 at 2.84 and 2 at 3.24 Å)", "Cl2": "1 Mg at 2.50 Å, 1 Na at 2.65 Å and 2 In at 3.00 Å", "Cl3": "2 Mg at 2.57 Å, 1 Na at 2.72 Å and 1 In at 3.16 Å", "Cl4": "2 Mg at 2.46 Å (98° apart) and 2 In at 3.43 Å", "Cl5": "1 Mg at 2.57 Å, 2 Na at 2.67 Å and 1 In at 2.85 Å"}, "shortest_distances_of_other_pairs_Å": {"Na–Na": 3.71, "Mg–Mg": 3.71, "Na–Mg": 3.91}, "lowest_mixture_of_other_formulas": [{"formula": "MgInCl3", "space_group": "Pnma", "share_of_atoms": 0.463, "formation_energy_eV_per_atom": -1.744, "structure_is_by_analogy": true}, {"formula": "Na6MgCl8", "space_group": "Fm-3m", "share_of_atoms": 0.278, "formation_energy_eV_per_atom": -2.165, "structure_is_from": "the Materials Project"}, {"formula": "In7Cl9", "space_group": "Pa-3", "share_of_atoms": 0.231, "formation_energy_eV_per_atom": -1.137, "structure_is_from": "the Materials Project"}, {"formula": "In", "share_of_atoms": 0.029}], "energy_above_that_mixture_meV_per_atom": 62}, "structure": {"cell": {"a": 3.71, "b": 16.363, "c": 15.648}, "sites": [["Na", "4a", 0, -0.0269, 0], ["Mg", "4a", 0, 0.325, 0.4381], ["In", "4a", 0, 0.2925, 0.159], ["In", "4a", 0, 0.4284, 0.7378], ["Cl", "4a", 0, 0.0456, 0.6757], ["Cl", "4a", 0, 0.1883, 0.5094], ["Cl", "4a", 0, 0.1337, 0.0437], ["Cl", "4a", 0, 0.2129, 0.8431], ["Cl", "4a", 0, 0.4749, 0.3895]], "relaxed_in": "r²SCAN+rVV10", "before_relaxation": {"source": "a calculated one from the Alexandria database", "space_group": "Cmc2_1", "cell": {"a": 3.897, "b": 17.211, "c": 15.261}, "sites": [["Na", "4a", 0, 0.0347, 0], ["Mg", "4a", 0, 0.2798, 0.4242], ["In", "4a", 0, 0.3567, 0.1579], ["In", "4a", 0, 0.4142, 0.7969], ["Cl", "4a", 0, 0.012, 0.6663], ["Cl", "4a", 0, 0.1343, 0.4519], ["Cl", "4a", 0, 0.1977, 0.0303], ["Cl", "4a", 0, 0.235, 0.8116], ["Cl", "4a", 0, 0.4246, 0.3893]]}}, "notes_on_the_results": {"notes": ["DFT reaches this structure both by itself and after a learned potential has taken the relaxation's first steps. No distortion of lower symmetry was looked for, except any that an order of spins or orbitals brings, so the crystal may be unstable against one.", "The crystal's relaxation moved far from the starting structure.", "Through its 5 Cl, Na shares edges with 2 Mg and 2 In, and corners with 2 Na (Na–Cl–Na 88°), 1 Mg and 5 In. Through its 6 Cl, Mg shares edges with 2 Na, 2 Mg and 3 In, and corners with 1 Na and 3 In. Through its 7 Cl, In1 shares faces with 2 In, edges with 2 Na, 3 Mg and 1 In, and corners with 1 Na, 2 Mg and 2 In. Through its 3 Cl, In2 shares an edge with 1 In, and corners with 4 Na, 1 Mg and 4 In (In–Cl–In 82 to 162°).", "No moments survive from a start with parallel spins.", "The band gap is direct, at a point near k = (0.46, 0.99, 0). The conduction bands are as low at the zone-boundary point k = (0.5, 0.5, 0), to within 0.01 eV. Here k is in the reciprocal axes of the conventional cell."], "on_the_method": {"known_error": "On compounds with a large volume per atom in our tests, it missed measured formation enthalpies by 0.06 eV per atom and volumes by 1.7% on average. Its competing phases and elements may have used any of our builds. Put on one zero, their energies agreed within 0.13 meV per atom in nine of ten, but about one magnetic run in fifty ended in another state."}}, "run_times": {"relaxation_and_ground_state": ["The learned potential PET-MAD, first guess at the structure, which DFT may not use (18 atoms): 12 s on 4 vCPUs (Intel Xeon).", "r²SCAN+rVV10 single point, 2 runs (18 atoms, 20 k-points, spin-polarised): 43 to 46 s each on 4 vCPUs (Intel Xeon).", "r²SCAN+rVV10 relaxation, 2 runs (18 atoms): 15 s (80 k-points, 2 steps) and 2.0 min (20 k-points, 14 steps) on 16 vCPUs (Intel Xeon).", "r²SCAN+rVV10 relaxation, 2 runs (18 atoms, 12 k-points): 20 s (4 steps) and 89 s (14 steps) on 4 vCPUs (Intel Xeon).", "r²SCAN+rVV10 single point with band energies, 2 runs (18 atoms, 20 k-points): 10 s (bands at 45 k-points) and 18 s (bands at 14 k-points) on 16 vCPUs (AMD EPYC).", "r²SCAN+rVV10 single point with band energies (18 atoms, 20 k-points, bands at 10 k-points): 32 s on 4 vCPUs (Intel Xeon).", "Together these used 59 vCPU-minutes."]}}